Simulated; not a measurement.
{"formula": "In2Te5", "space_group": "Cc", "property": "orbital make-up of the electronic states", "method": {"name": "r²SCAN+rVV10, with Löwdin's projections of the states", "program": "our DFT code", "known_error": "In our tests on 61 crystals, our DFT code and VASP agreed within 0.05 eV on a centre and 1 point on a share nine times in ten, but another choice of orbitals often changes a share by 10 to 60% of itself, and typically moves a centre by 0.1 eV, or by 0.3 for an early metal's d and 0.7 for a metal's p."}, "notes": ["Our DFT code projects the states on free atoms' orbitals, made orthogonal by Löwdin's method, and our own script averages over energy, so counts and shares are approximate.", "A shell's centre is the mean energy of the middle 80% of its filled states, over all its element's atoms, and its marks are the means around their 10% and 90% points. Its count includes its share of the bonds, so a formally empty shell has one too.", "Energies are from the valence-band top, and states are counted down to −17 eV. A shell may have gaps between its marks, so its centre is a mean and needn't be a level. Weight in a distant band can pull a mark far out, and the centre too.", "The shares of the highest filled and the lowest empty state are means over any states that are degenerate with them. Those within 0.3 eV can differ, since a flatter band nearby can outweigh that state.", "The rest of the states lies in shells that aren't named, such as most elements' outer s, or in no orbital, as between the atoms.", "These states are calculated without spin–orbit coupling, which would split In 5p and Te 5p.", "The remaining notes are on the crystal's structure and ground state.", "Without spin–orbit coupling, a narrow gap in r²SCAN+rVV10 of a compound of Sb, Te, Hg or Tl can be too wide as well as too narrow."], "values": {"filled_shells": {"In 5s": {"electrons_per_atom": 1.1, "centre_eV": -5.8, "lower_mark_eV": -11.1, "upper_mark_eV": -3.2}, "In 5p": {"electrons_per_atom": 1.7, "centre_eV": null, "lower_mark_eV": null, "upper_mark_eV": -1.4}, "Te 5s": {"electrons_per_atom": 1.8, "centre_eV": -10.74, "lower_mark_eV": -12.3, "upper_mark_eV": -6.2}, "Te 5p": {"electrons_per_atom": 4.2, "centre_eV": -2.35, "lower_mark_eV": -5.1, "upper_mark_eV": -0.6}}, "shares_within_0.3_eV_of_the_valence_band_top_percent": {"Te 5p": 90, "Te 5s": 5, "In 5p": 2, "In 5s": 2, "the rest": 2}, "shares_within_0.3_eV_of_the_conduction_band_bottom_percent": {"Te 5p": 62, "In 5s": 24, "In 5p": 6, "Te 5s": 4, "the rest": 4}, "shares_of_the_highest_filled_state_percent": {"Te 5p": 88, "Te 5s": 8, "In 5p": 1, "the rest": 2}, "shares_of_the_lowest_empty_state_percent": {"Te 5p": 62, "In 5s": 22, "Te 5s": 6, "In 5p": 5, "the rest": 4}}, "structure": {"cell": {"a": 4.338, "b": 16.612, "c": 13.643, "beta": 91.4}, "sites": [["In", "4a", 0, 0.0025, 0], ["In", "4a", 0.0141, 0.3848, 0.1695], ["Te", "4a", 0.0149, 0.0099, 0.7114], ["Te", "4a", 0.0264, 0.3064, 0.5896], ["Te", "4a", 0.4625, 0.3408, 0.4364], ["Te", "4a", 0.4863, 0.2699, 0.7405], ["Te", "4a", 0.4949, 0.1026, 0.4582]], "relaxed_in": "r²SCAN+rVV10", "starting_structure": "a calculated one from the Materials Project"}, "ground_state": {"method": "r²SCAN+rVV10", "program": "our DFT code", "energy_above_hull_meV_per_atom": 0, "magnetic_order": "none"}, "notes_on_the_results": {"notes": ["Part of In 5p lies far down, among the s bands, which pull its lower mark down to −11.3 eV, and can pull its centre too, which comes out at −4.67 eV, so neither is given as a value."]}, "run_times": {"this_property": ["Our DFT code, r²SCAN+rVV10 single point with density of states (14 atoms, 108 k-points, 676-point k-mesh for the density of states): 1.8 min on 16 vCPUs (AMD EPYC)."]}}